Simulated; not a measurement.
{"formula": "Cs2LiYbI6", "space_group": "Fm-3m", "property": "relaxed structure and formation energy", "method": {"name": "r²SCAN+rVV10", "program": "dft", "known_error": "On compounds with a large volume per atom in our tests, it missed measured formation enthalpies by 0.06 eV per atom and volumes by 1.7% on average. Its competing phases and elements may have used any of our builds. Put on one zero, their energies agreed within 0.13 meV per atom in nine of ten, but about one magnetic run in fifty ended in another state."}, "notes": ["A learned potential took the relaxation's first steps, and DFT finished it. No distortion of lower symmetry was looked for, except any that an order of spins or orbitals brings, so the crystal may be unstable against one.", "The values with spin–orbit coupling rest on a further run, with no atom moved and the spins started along c. All the others leave it out.", "The hull is built from a list of measured and predicted phases of these elements, in the same method. Most of those were relaxed by a learned potential and then loosely by DFT, which in a few left the potential's cell as it was.", "The states at the Fermi level are averaged over about 0.1 eV.", "The formation energy is relative to bcc Cs, bcc Li, fcc Yb and solid I₂.", "Our list of phases has no other structure of this formula, so none was compared.", "r²SCAN binds trivalent Yb too weakly, by about 0.6 eV for each Yb atom beyond its usual error, and divalent YbCl₂ by 0.4, in our tests against measurement. It also puts Yb's filled 4f levels too high, which narrows the gap of a compound of divalent Yb or closes it.", "r²SCAN+rVV10 can give a metal moments that are too large, or that the real one lacks, and can choose the wrong order."], "caution": "Some of these results are doubtful; see the notes after them.", "structure": {"cell": {"a": 11.811}, "sites": [["Cs", "8c", 0.25, 0.25, 0.25], ["Li", "4a", 0, 0, 0], ["Yb", "4b", 0.5, 0.5, 0.5], ["I", "24e", 0.2475, 0, 0]], "relaxed_in": "r²SCAN+rVV10", "before_relaxation": {"source": "a guess, made by putting other elements into another crystal's structure, and relaxing or resizing it with learned potentials", "space_group": "Fm-3m", "cell": {"a": 11.935}, "sites": [["Cs", "8c", 0.25, 0.25, 0.25], ["Li", "4a", 0, 0, 0], ["Yb", "4b", 0.5, 0.5, 0.5], ["I", "24e", 0.2489, 0, 0]]}}, "values": {"formation_energy_eV_per_atom": -1.58, "energy_above_hull_meV_per_atom": 1, "cohesive_energy_eV_per_atom": 2.99, "band_gap_eV": 0.0, "states_at_fermi_level_per_eV_per_atom": 0.67, "unenhanced_sommerfeld_coefficient_mJ_per_K2_per_mol_of_atoms": 1.57, "density_g_per_cm3": 4.87, "volume_Å3_per_atom": 41.19, "magnetic_order": "ferromagnetic", "kind_of_order_is_decided_in_this_method": false, "net_moment_μB_per_formula_unit": 0.93, "formation_energy_with_spin_orbit_eV_per_atom": -1.575, "band_gap_with_spin_orbit_eV": 0.0, "states_at_fermi_level_with_spin_orbit_per_eV_per_atom": 0.74, "dimensions_of_bonding": 3, "is_polar": false, "nearest_neighbours_Å": {"Li–I": 2.92, "Yb–I": 2.98, "Cs–I": 4.18}, "neighbours": {"Cs": "12 I at 4.18 Å [CsI₁₂ cuboctahedron]", "Li": "6 I at 2.92 Å [LiI₆ octahedron]", "Yb": "6 I at 2.98 Å [YbI₆ octahedron]", "I": "1 Li at 2.92 Å, 1 Yb at 2.98 Å and 4 Cs at 4.18 Å"}, "lowest_mixture_of_other_formulas": [{"formula": "Cs3YbI6", "space_group": "P4_2/m", "share_of_atoms": 0.571, "formation_energy_eV_per_atom": -1.677, "structure_is_by_analogy": true}, {"formula": "LiI", "space_group": "Fm-3m", "share_of_atoms": 0.2, "formation_energy_eV_per_atom": -1.365, "structure_is_from": "the Materials Project"}, {"formula": "CsYb2I6", "space_group": "P-31m", "share_of_atoms": 0.193, "formation_energy_eV_per_atom": -1.669, "structure_is_by_analogy": true}, {"formula": "CsI4", "space_group": "P2_1/c", "share_of_atoms": 0.036, "formation_energy_eV_per_atom": -0.77, "structure_is_from": "the Materials Project"}], "energy_above_that_mixture_meV_per_atom": 1}, "notes_on_the_results": {"notes": ["Through its 6 I, Li shares corners with 6 Yb. Through its 6 I, Yb shares corners with 6 Li. That count leaves out Cs.", "The relaxed crystal is itself among the listed phases, one built by analogy with a form of Cs₂LiYI₆.", "The magnetic order is undecided, since the lowest states are too close to rank with confidence. The spins lie 8.3 Å or more apart and hardly couple, so they would be paramagnetic at all but the lowest temperatures.", "A distortion to a lower symmetry strains the crystal by up to 1.0%, which is averaged out in the structure that is given.", "With an open 4f shell on Yb, the crystal may really have a gap: in our tests r²SCAN left none in NaYbS₂, to which HSE06 gave 2.2 eV."]}, "run_times": {"relaxation_and_ground_state": ["The learned potential PET-MAD, first guess at the structure, which DFT may not use (10 atoms): 18 s on 4 vCPUs (Intel Xeon).", "r²SCAN+rVV10 single point, 5 runs (10 atoms, spin-polarised): from 53 s to 2.3 min (both of those: 4×4×4 k-mesh, light settings) on 4 vCPUs (Intel Xeon), summing to 8.8 min.", "r²SCAN+rVV10 single point, 2 runs (20 atoms, 32 k-points, spin-polarised, light settings): 53 to 56 s each on 16 vCPUs (Intel Xeon).", "r²SCAN+rVV10 relaxation, 3 runs (spin-polarised): from 91 s (10 atoms, 6×6×6 k-mesh, 2 steps) to 5.0 min (10 atoms, 5×5×5 k-mesh, 8 steps) on 16 vCPUs (Intel Xeon), summing to 9.8 min.", "r²SCAN+rVV10 single point, 3 runs (10 atoms, 4×4×4 k-mesh, light settings): from 12 s to 32 s (spin-polarised) on 4 vCPUs (Intel Xeon), summing to 68 s.", "r²SCAN+rVV10 single point, 4 runs (20 atoms, spin-polarised): from 18 s (32 k-points, light settings) to 96 s (108 k-points) on 16 vCPUs (Intel Xeon), summing to 2.9 min.", "r²SCAN+rVV10 relaxation, 2 runs (10 atoms, spin-polarised): 22 s (6×6×6 k-mesh, 2 steps) and 32 s (98 k-points, 5 steps) on 16 vCPUs (Intel Xeon).", "r²SCAN+rVV10 single point with band energies, 2 runs (10 atoms, 6×6×6 k-mesh, spin-polarised): 18 s (bands at 3 k-points) and 24 s (bands at 65 k-points) on 16 vCPUs (Intel Xeon).", "r²SCAN+rVV10 single point with density of states (10 atoms, 4×4×4 k-mesh, 8×8×8 k-mesh for the density of states, spin-polarised): 18 s on 16 vCPUs (Intel Xeon).", "r²SCAN+rVV10+SOC single point with density of states (10 atoms, 4×4×4 k-mesh, 8×8×8 k-mesh for the density of states): 2.5 min on 16 vCPUs (Intel Xeon).", "Together these used 5.7 vCPU-hours."]}}